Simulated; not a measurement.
{"formula": "La2GeWO8", "space_group": "I-4", "property": "Pockels effect", "method": {"name": "r²SCAN perturbation theory for χ⁽²⁾, the Raman tensors, the Born charges and the vibrations at Γ, in a clamped cell at 0 K and at low optical frequency", "program": "The DFT code, with our own scripts for combining those by Veithen, Gonze and Ghosez's formula", "known_error": "In our tests on ten bulk crystals with gaps over 1.5 eV in r²SCAN, a main entry was typically 16% from the measured one and 0.6 to 1.3 times it, but three or four times off against films of AlN and GaN, and other entries were rougher."}, "notes": ["r is in Voigt's notation, with x, y and z along a, b and c. Symmetry gives the entries that aren't listed, and all change sign in the inverted crystal.", "Each largest value is over all polarisations of the light and directions of the field. The field's sense, which isn't given, is the one that makes r positive, and its parts' signs follow that.", "A field E changes the refractive index n by −n³rE/2.", "The values leave out spin–orbit coupling.", "The remaining notes are on the crystal's structure and ground state.", "In a wide-gap oxide of Ti, V, Nb, Ta, Mo or W, the gap in r²SCAN is typically 0 to 15% below the measured edge of absorption, by our tests."], "caution": "The crystal's structure or ground state is in some doubt; see the notes after the results.", "values": {"largest_r_pm_per_V": 4.66, "largest_n3r_pm_per_V": 39.4, "largest_n3r_over_the_permittivity_along_the_field_pm_per_V": 2.39, "of_the_largest_r": {"light_polarised": "at θ = 59° from z and φ = 35° from x", "field": "at θ = 47° from z and φ = 45° from x", "electrons_part_pm_per_V": 0.82, "ions_part_pm_per_V": 3.83, "clamped_permittivity_along_the_field": 16.6, "vibrations_that_give_most": [{"frequency_cm-1": 49, "part_pm_per_V": 0.98, "kinetic_energy": "53% on W, 20% on O and 19% on La"}, {"frequency_cm-1": 101, "part_pm_per_V": 0.84, "kinetic_energy": "36% on O, 30% on La and 24% on W"}, {"frequency_cm-1": 164, "part_pm_per_V": 0.6, "kinetic_energy": "44% on La, 29% on Ge and 25% on O"}]}, "of_the_largest_n3r_over_the_permittivity": {"light_polarised": "at θ = 65° from z and φ = 35° from x", "field": "at θ = 36° from z and φ = 45° from x", "refractive_index": 2.04, "r_pm_per_V": 4.61, "electrons_part_pm_per_V": 0.79, "ions_part_pm_per_V": 3.82, "clamped_permittivity_along_the_field": 16.4, "vibrations_that_give_most": [{"frequency_cm-1": 49, "part_pm_per_V": 1.29, "kinetic_energy": "53% on W, 20% on O and 19% on La"}, {"frequency_cm-1": 164, "part_pm_per_V": 0.79, "kinetic_energy": "44% on La, 29% on Ge and 25% on O"}]}, "r_pm_per_V": {"r63": -4.09, "r41": -3.79, "r13": -1.44, "r51": -0.62}, "electrons_parts_pm_per_V": {"r63": -0.71, "r41": -0.74, "r13": -0.06, "r51": -0.06}, "ions_parts_pm_per_V": {"r63": -3.38, "r41": -3.06, "r13": -1.38, "r51": -0.56}, "refractive_indices_for_light_polarised": {"across c": 2.047, "along c": 2.013}}, "structure": {"cell": {"a": 5.301, "c": 11.676}, "sites": [["La", "2a", 0, 0, 0], ["La", "2c", 0, 0.5, 0.25], ["Ge", "2b", 0, 0, 0.5], ["W", "2d", 0, 0.5, 0.75], ["O", "8g", 0.1419, 0.2506, 0.8301], ["O", "8g", 0.153, 0.7652, 0.4156]], "relaxed_in": "r²SCAN", "starting_structure": "a guess, made by putting other elements into another crystal's structure, and relaxing or resizing it with learned potentials"}, "ground_state": {"method": "r²SCAN", "program": "dft", "energy_above_hull_meV_per_atom": 0, "magnetic_order": "none"}, "notes_on_the_results": {"notes": ["The electrons' response keeps r²SCAN's own gap, which is about 3.7 eV on its k-mesh, though a mesh can miss the band edges. The cell is clamped, as above its acoustic resonances, so the part that a piezoelectric strain adds is left out.", "The product n³r is largest for about the same light and field as r.", "The remaining notes are on the crystal's structure and ground state.", "In a separate calculation of its elastic constants at 0 K, a strain lowered the structure's energy, so it came out mechanically unstable. These values are for it undistorted."]}, "run_times": {"this_property": ["r²SCAN DFPT Raman tensors and χ⁽²⁾ with their ground state (12 atoms, 3×3×3 k-mesh, 4×4×4 k-mesh for the density and further k-points of its own for the field's response): 45 s on 16 vCPUs (Intel Xeon).", "r²SCAN DFPT Γ-point phonons, permittivity and Born charges with their ground state (12 atoms, 75 k-points, further k-points of its own for the field's response): 21 s on 16 vCPUs (AMD EPYC).", "Together these used 18 vCPU-minutes."]}}